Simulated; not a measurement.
{"formula": "SnPO3F", "space_group": "P2_1/c", "property": "point defect", "of": {"defect": "C on O's site", "site": ["O", "4e", 0.3138, 0.1948, 0.5387]}, "method": {"name": "HSE06 supercell at one k-point, with the atoms held where r²SCAN+rVV10 left them after a search in PBEsol, and corrected for its size", "program": "VASP 6.6.1, with our DFT code for the band gap and the permittivities, and pydefect 0.10.1 for the correction", "known_error": "Only two deep acceptors' levels were checked, which were 0.06 and 0.13 eV deeper than measured."}, "notes": ["Charges from +2 to −2 were calculated, in a supercell of 96 atoms whose images lie 10.3 Å apart. There, at one mean-value k-point, away from Γ, VASP relaxed 17 defect structures with PBEsol, and then, with r²SCAN+rVV10, the best at each charge that the defect held. A relaxation stops, often at its first step in the second functional, once it is predicted to gain under 4 meV more in the first or 8 meV in the second, and that gain is counted. One that runs out of steps may have up to 50 meV left. The size correction (after Kumagai and Oba) uses a static permittivity of 7.8 to 8.9 by axis. Of three sites it is on the one that is lowest at a charge of −2, by 0.04 and 0.14 eV in PBEsol. Its other charges were started only there, and on another site its levels may differ.", "Only the nearest neighbours are listed, so longer bonds may be left out.", "The remaining notes are on the crystal's structure and ground state.", "The gap in r²SCAN+rVV10 is typically 20 to 30% too narrow, by our tests."], "caution": "Some of these results are doubtful; see the notes after them.", "structure": {"cell": {"a": 4.623, "b": 12.443, "c": 6.099, "beta": 98.1}, "sites": [["Sn", "4e", 0.0289, 0.1249, 0.2655], ["P", "4e", 0.4029, 0.6483, 0.8419], ["O", "4e", 0.2132, 0.7302, 0.7071], ["O", "4e", 0.2401, 0.5752, 0.9829], ["O", "4e", 0.3138, 0.1948, 0.5387], ["F", "4e", 0.4998, 0.5718, 0.6614]], "relaxed_in": "r²SCAN+rVV10", "starting_structure": "a calculated one from the Materials Project"}, "values": {"host_band_gap_eV": 4.45, "stable_charges": null, "transition_levels": [{"charges": "+2/+1", "above_valence_band_eV": 0.36, "below_conduction_band_eV": 4.09}, {"charges": "+1/-1", "above_valence_band_eV": null, "below_conduction_band_eV": null}, {"charges": "-1/-2", "above_valence_band_eV": 2.64, "below_conduction_band_eV": 1.82}]}, "ground_state": {"method": "r²SCAN+rVV10", "program": "our DFT code", "energy_above_hull_meV_per_atom": 0, "magnetic_order": "none"}, "notes_on_the_results": {"notes": ["VASP then ran HSE06 on five of the defect's structures and on the perfect cell, with the atoms held. Those are the states that were stable in r²SCAN or might become so, and the hybrid hasn't tested any other charge. The valence-band top is the perfect cell's highest level, moved by r²SCAN's step from its k-point to the true top, and the gap of 4.5 eV is HSE06's by our DFT code. These values leave out spin–orbit coupling, which narrows the ground state's gap by 0.02 eV.", "The study in r²SCAN has these doubts. The closed shell at a charge of 0 came out unstable beside a stable open one, from whose structure it wasn't started. So a lower form or spin of it may have been missed, and its energy and levels aren't settled. That charge may be the lowest in mid-gap, so the energy there isn't settled. The hybrid ran only on its structures, so a level beside a charge of 0 isn't settled here either.", "As the Fermi level rises through the gap, the defect's charge seems to go from +2 to +1, then −1, then −2. (+2/+1) lies 0.36 eV above the valence-band top and 4.09 eV below the conduction-band bottom. (+1/−1) isn't settled, and came out 1.70 eV above the valence-band top and 2.75 eV below the conduction-band bottom. It takes more than one electron at once (negative U), and there the charge 0 lies 0.17 eV higher. (−1/−2) lies 2.64 eV above the valence-band top and 1.82 eV below the conduction-band bottom.", "Counting from the valence-band top, the study from r²SCAN+rVV10's energies, in the same gap, has (+2/+1) at 0.39 eV; (+1/−1) at 1.57 eV; (−1/−2) at 2.63 eV. Not all of that study's levels are settled.", "At a charge of −2, it has 1 P at 1.63 Å and 2 Sn at 2.12 to 2.15 Å, where O had 1 P at 1.52 Å and 1 Sn at 2.16 Å, and one Sn atom has moved 0.8 Å towards the defect's site. At a charge of −1, with one unpaired electron and 78% of the atoms' spin on one C, it has 1 P at 1.70 Å and 2 Sn at 2.21 to 2.25 Å, where O had 1 P at 1.52 Å and 1 Sn at 2.16 Å, and one Sn atom has moved 0.7 Å towards the defect's site. At a charge of +1, with one unpaired electron and 66% of the atoms' spin on one C, it has 1 O at 1.44 Å, 1 P at 1.76 Å and 1 Sn at 2.31 Å, where O had 1 P at 1.52 Å and 1 Sn at 2.16 Å, and lies 0.7 Å off the site, and one O atom has moved 0.8 Å towards the defect's site. At a charge of +2, it has 1 O at 1.35 Å and 1 Sn at 2.33 Å, where O had 1 P at 1.52 Å and 1 Sn at 2.16 Å (of which 1 P is now 1.81 Å away), and lies 0.8 Å off the site, and one O atom has moved 0.9 Å towards the defect's site.", "At a charge of +2, HSE06 leaves a force of 0.9 eV/Å, net of any in the perfect cell, on an atom, so that state might gain up to some tenths of an eV by relaxing.", "At a charge of +2 at least one starting structure didn't settle, or rearranged the whole cell, and is left out.", "In the study in r²SCAN, the last hole at a charge of +2 is bound hardly more deeply, if at all, than one that traps itself in the perfect crystal, which gains 0.72 eV with its self-interaction avoided. So it may belong or pass to the host, and that charge may not be stable. HSE06 often makes so wide a gap too narrow, by a few tenths of an eV or, in the widest, by over 2 eV, so levels may lie further from one edge or both than is given, and one just inside the true gap may be missed."]}, "run_times": {"this_property": ["Our DFT code, r²SCAN single point (24 atoms, 24 k-points): 14 s on 4 vCPUs (AMD EPYC).", "Our DFT code, r²SCAN single point (24 atoms, 112 k-points): 11 s on 16 vCPUs (AMD EPYC).", "Our DFT code, r²SCAN single point with band energies, 3 runs (24 atoms): from 7 s (24 k-points, bands at 24 k-points) to 13 s (56 k-points, bands at 4 k-points) on 16 vCPUs (AMD EPYC), summing to 33 s.", "Our DFT code, HSE06 single point with band energies (24 atoms, 18 k-points, bands at 1 k-point): 2.1 min on 16 vCPUs (AMD EPYC).", "Our DFT code, r²SCAN DFPT Γ-point phonons, permittivity and Born charges with their ground state (24 atoms, 24 k-points, further k-points of its own for the field's response): 65 s on 16 vCPUs (AMD EPYC).", "pydefect, finite-size charge corrections, 23 runs: 2 to 3 s each on 4 vCPUs (AMD EPYC), summing to 60 s.", "Its runs, timed or not, include those on the perfect crystal, and the semilocal search for the defect's structures."]}}